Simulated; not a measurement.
{"about": "The threshold displacement energy is the least kinetic energy that one atom of a crystal has to be given for a defect to be left behind. It decides which ions and electrons damage the crystal in plasma etching, ion implantation and electron microscopy, and it depends strongly on the direction of the kick.", "case": "B, bonded to 4 N, in BN (zinc blende structure), kicked in one direction (about 3° off [1 0 0], 53° from pointing at a bonded neighbour)", "series": ["Displacing B, bonded to 4 N, in BN (zinc blende structure), as the kick's direction (indexed in cubic axes) changes", "Displacing an atom A, bonded to 4 X, in crystals AX of the zinc blende structure, with the kick's direction fixed (about 3° off [1 0 0], 53° from pointing at a bonded neighbour), as the crystal changes"], "method": "Born–Oppenheimer molecular dynamics in r²SCAN, in VASP (plane waves to 400 eV, the PAW files B_GW, N_GW_new, the Γ point alone, no spin, and Gaussian smearing of 0.1 eV), in a cell of 184 atoms at the lattice constants of r²SCAN. One atom of the relaxed crystal is given the kick, and our own velocity Verlet integrator moves the atoms on VASP's forces. Friction on the half of the atoms that lie farthest from the kick stands in for the rest of the crystal. A trajectory ends once every atom is back on a site of its own element, though not necessarily its first one, or once the damage has stopped changing. What is left is then relaxed, and counts as damage if an atom is still out of place and the cell lies over 0.5 eV above the perfect one. The kick is raised in strides of 20%, or more while no atom gets far, and the first stride that leaves damage is halved. Where an atom first went over 1.8 bonds and came back, at under two thirds of the threshold, the kicks 9.5% on either side are tried too.", "limits": "The nuclei are classical and start at rest, with no thermal or zero-point motion, which would blur the threshold. The electrons stay in their lowest state without spin, so excited states and doping play no part. The cell as a whole is neutral, though a vacancy and an interstitial in it can take opposite charges. Damage counts as lasting if it's still there at the end, however small the barrier to its healing, so much of it may not survive at room temperature. A stronger kick doesn't always leave more damage, and a narrow window of damage can be missed between the kicks that were tried, or below them.", "tests_of_the_method": "The cell's size, the friction and the rules for ending a trajectory were tested without DFT, on 180 thresholds in eight classical models of Si, diamond, SiC, GaN, CdTe, quartz and MgO, against longer runs in cells of about 4,000 atoms with no friction, and with the damage relaxed in both. Of the thresholds for any damage, 60% were the same and 86% within 20%, but 8% differed by over a factor of 1.5, and those for a vacancy and an interstitial did about as well. In the same models a search in steps of 9.5% found a lower window of damage in a tenth of the cases, a median 30% lower. The PAW files' errors at short range are from two free atoms' energy in r²SCAN, in VASP at 400 eV, less that with all electrons, in PySCF. Of 24 relaxed vacancy–interstitial pairs that were drawn at random (in Al2O3, AlN, GaAs, Ge, MgO, Si3N4, SiC, SiGe, SiO2), and run for 0.5 ps at about 250 K, 24 lasted. ", "lab_check": "In tetrahedral semiconductors this method passed its check against measurements. It sets r²SCAN's least threshold for a vacancy and an interstitial, over 10 to 16 directions, against one study's least threshold for each atom, as measured by irradiation with electrons: Si in Si, 10.4 against 12.9 eV (−19%, Loferski and Rappaport, Phys. Rev. 111, 432 (1958)); Ge in Ge, 9.52 against 14.5 eV (−34%, Loferski and Rappaport, Phys. Rev. 111, 432 (1958)); C in diamond, 31.1 against 35 eV (−11%, Phys. Rev. B 14, 3690 (1976)); C in SiC (3C), 18 against 21 eV (−14%, Limoge, C. R. Physique 9, 370 (2008)); As in GaAs, 10.4 against 10 eV (+4%, Barry et al., IEEE Trans. Nucl. Sci. 37, 1726 (1990)); P in InP, 10.4 against 8 eV (+30%, Massarani and Bourgoin, Phys. Rev. B 34, 2470 (1986)); Ga in GaN, 23.7 against 19 eV (+25%, IEEE Trans. Nucl. Sci. (2002)). The median error is 19%, against a pass mark of 25%. Of the 13 pairs whose measured values differ by a factor of 1.5 or more, 11 are in the right order, against a mark of 80%, and the error in their log ratios is 32% of those ratios' size, against a mark of 50%. Our rule for an empty site was changed after InP's first results had been seen. That is 7 of the 14 atoms that were planned, and the rest were left out for their cost and their little use in chips. Indium in InP wasn't among them, as its two measurements disagree (3 to 4 eV, and 6.7), but our 10.4 eV is at least 55% over both, and with 6.7 the pairs' order would just miss its mark. Our damage may be among any element and has to last only a picosecond or less, whereas a measurement is put down to one element, and sees only defects that last far longer.", "crystal_in_r²SCAN": {"name": "BN (zinc blende structure)", "axes_in_which_directions_are_indexed_Å": {"a": [3.609, 0.0, 0.0], "b": [0.0, 3.609, 0.0], "c": [0.0, 0.0, 3.609]}, "volume_per_atom_Å³": 5.88, "masses_Da": {"B": 10.81, "N": 14.01}, "shortest_distance_between_the_supercell's_images_Å": 11.1, "the_struck_atom's_bonds_Å": {"N": [1.56, 1.56, 1.56, 1.56]}, "the_struck_atom's_Bader_charge": 2.19, "mean_Bader_charges": {"B": 2.19, "N": -2.19}}, "direction": {"name": "about 3° off [1 0 0], 53° from pointing at a bonded neighbour", "unit_vector": [0.999, 0.008, -0.052], "atoms_near_its_line": [{"element": "N", "ahead_Å": 0.86, "aside_Å": 1.3}, {"element": "N", "ahead_Å": 0.94, "aside_Å": 1.25}, {"element": "N", "ahead_Å": 2.65, "aside_Å": 1.39}, {"element": "N", "ahead_Å": 2.76, "aside_Å": 1.16}, {"element": "B", "ahead_Å": 3.6, "aside_Å": 0.19}, {"element": "N", "ahead_Å": 4.47, "aside_Å": 1.43}, {"element": "N", "ahead_Å": 4.54, "aside_Å": 1.15}]}, "threshold_displacement_energy_in_r²SCAN": {"for_any_lasting_damage": {"eV": 34.2, "between_eV": [32.6, 35.7]}, "for_a_vacancy_and_an_interstitial": {"eV": 34.2, "between_eV": [32.6, 35.7]}, "about": "Each is the middle of the two kicks that it lies between. The second needs an empty site: one that is left over when as many sites as possible are each given an atom of their own, within 0.8 of their shortest bond, or 0.65 for an atom of another element that has a nearer site. The second is usually sought up to three times the first, or 153 eV. The first also counts switched bonds and swapped atoms, if they cost over 0.5 eV. Either counts damage among any of the crystal's elements, and not only the struck one."}, "kicks_tried_in_r²SCAN": [{"kick_eV": 11.9, "outcome": "no damage: the crystal healed", "farthest_move_of_the_struck_atom_Å": 1.56, "most_kinetic_energy_of_another_atom_eV": 1.4, "fs": 104, "steps": 63, "drift_in_energy_as_percent_of_the_kick": 0.3}, {"kick_eV": 14.3, "outcome": "no damage: the crystal healed", "farthest_move_of_the_struck_atom_Å": 1.88, "most_kinetic_energy_of_another_atom_eV": 1.1, "fs": 108, "steps": 72, "drift_in_energy_as_percent_of_the_kick": 0.5}, {"kick_eV": 17.2, "outcome": "no damage: the crystal healed", "farthest_move_of_the_struck_atom_Å": 2.1, "most_kinetic_energy_of_another_atom_eV": 0.9, "fs": 107, "steps": 77, "drift_in_energy_as_percent_of_the_kick": 0.4}, {"kick_eV": 20.6, "outcome": "no damage: the crystal healed", "farthest_move_of_the_struck_atom_Å": 2.3, "most_kinetic_energy_of_another_atom_eV": 1.0, "fs": 107, "steps": 81, "drift_in_energy_as_percent_of_the_kick": 0.2}, {"kick_eV": 24.8, "outcome": "no damage: the crystal healed", "farthest_move_of_the_struck_atom_Å": 2.49, "most_kinetic_energy_of_another_atom_eV": 2.6, "fs": 162, "steps": 119, "drift_in_energy_as_percent_of_the_kick": -0.6}, {"kick_eV": 29.7, "outcome": "no damage: the crystal healed", "farthest_move_of_the_struck_atom_Å": 2.66, "most_kinetic_energy_of_another_atom_eV": 8.0, "fs": 110, "steps": 89, "drift_in_energy_as_percent_of_the_kick": -0.4}, {"kick_eV": 32.6, "outcome": "no damage: the crystal healed", "farthest_move_of_the_struck_atom_Å": 2.73, "most_kinetic_energy_of_another_atom_eV": 6.8, "fs": 146, "steps": 114, "drift_in_energy_as_percent_of_the_kick": -0.4}, {"kick_eV": 35.7, "outcome": "damage (empty sites: 1 B; atoms between sites or sharing one: 1 B)", "farthest_move_of_the_struck_atom_Å": 3.83, "most_kinetic_energy_of_another_atom_eV": 9.4, "stored_energy_eV": 15.49, "fs": 178, "steps": 104, "drift_in_energy_as_percent_of_the_kick": -0.5}], "course_of_the_weakest_damaging_kick_in_r²SCAN": {"kick_eV": 35.7, "columns": ["fs", "the struck atom's distance from its site, Å", "its kinetic energy, eV", "the cell's potential energy, eV"], "rows": [[2.23, 0.55, 31.41, 4.27], [3.14, 0.76, 28.68, 6.9], [4.56, 1.07, 25.63, 9.59], [7.15, 1.61, 22.5, 11.65], [10.5, 2.23, 15.36, 16.89], [15.46, 2.76, 1.19, 22.96], [22.55, 2.82, 0.11, 22.67], [34.87, 2.92, 0.88, 26.52], [51.11, 3.75, 0.85, 24.6], [77.44, 3.2, 0.27, 23.86], [115.86, 3.49, 0.17, 23.62], [172.32, 3.31, 0.17, 21.52]], "highest_potential_energy": {"eV": 27.09, "as_percent_of_the_kick": 76, "fs": 40.3, "the_struck_atom's_distance_from_its_site_Å": 3.14}, "most_kinetic_energy_of_another_atom": {"element": "B", "eV": 9.38, "fs": 18.2}, "closest_approaches_Å": {"B–B": 1.19, "B–N": 1.21, "N–N": 2.24}, "error_of_the_PAW_files_for_two_free_atoms_that_close_as_percent_of_the_kick": {"B–B": 0.0, "B–N": 0.0}}, "what_it_leaves_in_r²SCAN": {"kick_eV": 35.7, "the_struck_atom_ends": "on another site of its own element, 3.4 Å from its start", "empty_sites": [{"element": "B", "from_the_struck_atom's_site_Å": 0.0}], "atoms_out_of_place": 1, "those_atoms": [{"atom": "another B (number 24)", "moved_Å": 1.78, "nearest_site": "N", "from_that_site_Å": 1.54, "from_the_nearest_empty_site_or_its_periodic_image_Å": 5.39, "neighbours_Å": [["N", 1.51], ["N", 1.51], ["N", 1.51], ["N", 1.52], ["B", 1.95], ["B", 1.95], ["B", 1.95], ["B", 1.96]]}], "atoms_that_took_a_like_atom's_site": 1, "stored_energy_eV": 15.49, "stored_as_percent_of_the_kick": 43}, "energies_by_method": {"about": "Single points in VASP, without spin, on the r²SCAN structures from the kick of 35.7 eV, each less the perfect cell's energy in the same method. They show how far the methods agree on the energies behind the threshold, and aren't thresholds themselves.", "potential_energy_of_its_highest_frame": {"r²SCAN": {"eV": 27.09}, "PBEsol": {"eV": 26.72, "percent_over_r²SCAN": -1.3}, "RPBE": {"eV": 26.93, "percent_over_r²SCAN": -0.6}, "HSE06": {"eV": 27.68, "percent_over_r²SCAN": 2.2}, "with_other_settings": {"r²SCAN on four k-points": {"eV": 27.13, "percent_over_r²SCAN": 0.1}}, "the_methods_agree_on_its_sign": true}, "energy_stored_in_the_relaxed_damage": {"r²SCAN": {"eV": 15.49}, "PBEsol": {"eV": 15.42, "percent_over_r²SCAN": -0.5}, "RPBE": {"eV": 15.45, "percent_over_r²SCAN": -0.2}, "HSE06": {"eV": 15.81, "percent_over_r²SCAN": 2.1}, "with_other_settings": {"r²SCAN on four k-points": {"eV": 15.5, "percent_over_r²SCAN": 0.1}}, "the_methods_agree_on_its_sign": true}, "spin": "In r²SCAN, a start from parallel moments on the atoms around the damage finds no lower state with spin."}, "projectiles_from_r²SCAN's_threshold_for_any_damage": {"about": "The least energy with which each could hand a free atom of this element 34.2 eV, in one head-on collision. These aren't a real ion's thresholds: it loses energy on its way in and pushes on several atoms at once, but in a compound can hand on more by way of another element's atom.", "ions_eV": {"H": 110.0, "He": 43.4, "B": 34.2, "F": 37.0, "Ar": 51.0, "As": 77.6, "Xe": 122.0}, "electron_keV": 147.0}, "structures": {"about": "Lengths are in Å, positions are Cartesian, and atoms are counted from 0.", "primitive_cell": {"symbols": ["B", "N"], "cell": [[0.0, 1.8044, 1.8044], [1.8044, 0.0, 1.8044], [1.8044, 1.8044, 0.0]], "positions": [[0.0, 0.0, 0.0], [0.9022, 0.9022, 0.9022]]}, "struck_atom_of_the_primitive_cell": 0, "supercell_in_primitive_vectors": [[5, -2, -3], [3, 3, -2], [4, -2, 2]], "struck_atom_of_the_supercell": {"number": 0, "starts_at": [0.0, 0.0, 0.0]}, "supercell_after_the_kick_of_35.7_eV": {"symbols": ["B", "N", "B", "N", "B", "N", "B", "N", "B", "N", "B", "N", "B", "N", "B", "N", "B", "N", "B", "N", "B", "N", "B", "N", "B", "N", "B", "N", "B", "N", "B", "N", "B", "N", "B", "N", "B", "N", "B", "N", "B", "N", "B", "N", "B", "N", "B", "N", "B", "N", "B", "N", "B", "N", "B", "N", "B", "N", "B", "N", "B", "N", "B", "N", "B", "N", "B", "N", "B", "N", "B", "N", "B", "N", "B", "N", "B", "N", "B", "N", "B", "N", "B", "N", "B", "N", "B", "N", "B", "N", "B", "N", "B", "N", "B", "N", "B", "N", "B", "N", "B", "N", "B", "N", "B", "N", "B", "N", "B", "N", "B", "N", "B", "N", "B", "N", "B", "N", "B", "N", "B", "N", "B", "N", "B", "N", "B", "N", "B", "N", "B", "N", "B", "N", "B", "N", "B", "N", "B", "N", "B", "N", "B", "N", "B", "N", "B", "N", "B", "N", "B", "N", "B", "N", "B", "N", "B", "N", "B", "N", "B", "N", "B", "N", "B", "N", "B", "N", "B", "N", "B", "N", "B", "N", "B", "N", "B", "N", "B", "N", "B", "N", "B", "N"], "cell": [[-9.0221, 3.6089, 5.4133], [1.8044, 1.8044, 10.8266], [0.0, 10.8266, 3.6089]], "positions": [[3.43, 0.0, 0.0], [0.97, 0.98, 0.98], [0.02, 1.78, 1.77], [0.91, 2.74, 2.73], [0.01, 5.42, 1.79], [0.91, 6.32, 2.7], [-1.79, 1.79, 3.59], [-0.89, 2.71, 4.51], [0.03, 3.62, 3.6], [0.9, 4.53, 4.52], [0.02, 1.8, 5.42], [0.9, 2.71, 6.32], [-3.61, 3.59, 3.45], [-2.74, 4.48, 4.53], [-1.74, 5.48, 3.55], [-0.91, 6.32, 4.51], [0.01, 7.25, 3.6], [0.89, 8.12, 4.5], [-1.66, 3.61, 5.41], [-0.9, 4.52, 6.31], [0.02, 5.44, 5.41], [0.9, 6.33, 6.31], [0.02, 3.61, 7.23], [0.9, 4.53, 8.1], [-3.63, 3.61, 5.4], [-4.49, 4.49, 6.29], [-3.62, 5.56, 5.42], [-2.71, 6.33, 6.32], [-1.8, 7.25, 5.41], [-0.91, 8.1, 6.33], [-0.04, 9.07, 5.37], [0.89, 9.94, 6.32], [-3.62, 3.61, 7.36], [-2.72, 4.52, 8.13], [-1.8, 5.42, 7.23], [-0.91, 6.31, 8.12], [-0.01, 7.22, 7.21], [0.9, 8.12, 8.11], [-1.79, 3.6, 9.04], [-0.92, 4.53, 9.92], [0.0, 5.41, 9.02], [0.9, 6.32, 9.92], [0.04, 3.57, 10.79], [0.91, 4.51, 11.72], [-7.29, 5.39, 5.45], [-6.3, 6.34, 6.33], [-5.43, 7.24, 5.43], [-4.51, 8.12, 6.32], [-3.6, 9.02, 5.42], [-2.73, 9.91, 6.34], [-1.77, 10.79, 5.37], [-0.9, 11.73, 6.32], [-7.29, 3.65, 7.19], [-6.29, 4.52, 8.15], [-5.49, 5.49, 7.29], [-4.52, 6.32, 8.13], [-3.62, 7.24, 7.23], [-2.71, 8.12, 8.13], [-1.81, 9.02, 7.21], [-0.9, 9.92, 8.12], [0.0, 10.83, 7.2], [0.9, 11.73, 8.13], [-5.43, 3.63, 9.05], [-4.51, 4.51, 9.94], [-3.62, 5.43, 9.05], [-2.72, 6.32, 9.93], [-1.81, 7.22, 9.03], [-0.9, 8.12, 9.92], [0.0, 9.02, 9.02], [0.9, 9.92, 9.92], [-3.6, 3.6, 10.82], [-2.7, 4.5, 11.72], [-1.8, 5.41, 10.81], [-0.9, 6.32, 11.72], [0.01, 7.22, 10.82], [0.91, 8.12, 11.72], [-1.79, 3.58, 12.59], [-0.89, 4.5, 13.51], [0.02, 5.41, 12.59], [0.9, 6.32, 13.53], [-7.23, 7.23, 7.23], [-6.32, 8.13, 8.13], [-5.42, 9.02, 7.22], [-4.51, 9.91, 8.13], [-3.61, 10.79, 7.2], [-2.7, 11.71, 8.12], [-7.23, 5.43, 9.03], [-6.31, 6.32, 9.94], [-5.42, 7.23, 9.04], [-4.51, 8.12, 9.93], [-3.61, 9.02, 9.03], [-2.7, 9.92, 9.93], [-1.79, 10.8, 9.03], [-0.9, 11.73, 9.93], [-5.42, 5.41, 10.84], [-4.51, 6.31, 11.73], [-3.61, 7.22, 10.83], [-2.7, 8.12, 11.73], [-1.79, 9.02, 10.83], [-0.89, 9.92, 11.73], [0.03, 10.83, 10.85], [0.91, 11.73, 11.73], [-3.62, 5.39, 12.61], [-2.71, 6.31, 13.52], [-1.79, 7.22, 12.61], [-0.9, 8.12, 13.53], [0.02, 9.04, 12.63], [0.91, 9.93, 13.53], [-7.22, 10.82, 7.2], [-6.29, 11.7, 8.11], [-5.48, 12.55, 7.14], [-4.48, 13.55, 8.14], [-7.22, 9.03, 9.02], [-6.32, 9.93, 9.93], [-5.43, 10.8, 9.01], [-4.51, 11.71, 9.93], [-3.61, 12.48, 9.01], [-2.75, 13.57, 9.88], [-7.21, 7.22, 10.84], [-6.32, 8.12, 11.73], [-5.42, 9.02, 10.83], [-4.51, 9.92, 11.73], [-3.6, 10.81, 10.84], [-2.7, 11.73, 11.73], [-1.73, 12.57, 10.9], [-0.93, 13.54, 11.7], [-7.22, 5.41, 12.65], [-6.32, 6.31, 13.53], [-5.43, 7.2, 12.65], [-4.51, 8.11, 13.54], [-3.61, 9.02, 12.64], [-2.7, 9.92, 13.53], [-1.78, 10.82, 12.65], [-0.9, 11.73, 13.54], [0.06, 12.65, 12.69], [0.83, 13.61, 13.46], [-5.48, 5.37, 14.46], [-4.54, 6.31, 15.34], [-3.63, 7.21, 14.44], [-2.72, 8.12, 15.34], [-1.8, 9.04, 14.44], [-0.92, 9.9, 15.34], [0.04, 10.87, 14.47], [0.83, 11.66, 15.41], [-7.28, 12.66, 8.98], [-6.34, 13.53, 9.92], [-7.23, 10.85, 10.81], [-6.32, 11.74, 11.72], [-5.44, 12.64, 10.82], [-4.52, 13.53, 11.74], [-7.23, 9.03, 12.63], [-6.32, 9.92, 13.53], [-5.42, 10.83, 12.63], [-4.51, 11.72, 13.53], [-3.6, 12.62, 12.65], [-2.7, 13.53, 13.53], [-7.25, 7.18, 14.47], [-6.32, 8.12, 15.34], [-5.43, 9.01, 14.45], [-4.51, 9.92, 15.34], [-3.61, 10.82, 14.44], [-2.71, 11.72, 15.33], [-1.78, 12.62, 14.44], [-0.9, 13.52, 15.33], [-7.23, 12.65, 12.62], [-6.32, 13.54, 13.53], [-7.22, 10.82, 14.43], [-6.31, 11.72, 15.32], [-5.42, 12.63, 14.43], [-4.51, 13.52, 15.32], [-7.22, 9.01, 16.23], [-6.32, 9.93, 17.14], [-5.42, 10.82, 16.23], [-4.51, 11.72, 17.13], [-3.61, 12.61, 16.22], [-2.7, 13.52, 17.13], [-7.22, 14.44, 14.44], [-6.31, 15.33, 15.34], [-7.21, 12.63, 16.23], [-6.31, 13.5, 17.11], [-5.42, 14.42, 16.23], [-4.48, 15.32, 17.11], [-7.18, 14.46, 18.07], [-6.24, 15.26, 18.86]]}}, "run_times": ["r²SCAN relaxation of the crystal's own cell in VASP (2 atoms): 31 s on 16 vCPUs (AMD EPYC).", "r²SCAN relaxation in VASP (184 atoms): 177 s on 32 vCPUs (Intel Xeon).", "a leg of a r²SCAN trajectory in VASP, 8 runs (184 atoms): 1,887 to 3,404 s each on 32 vCPUs (AMD EPYC, Intel Xeon).", "r²SCAN relaxation after a trajectory, in VASP (184 atoms): 434 s on 32 vCPUs (AMD EPYC).", "single points in VASP (r²SCAN, PBEsol, RPBE), 3 runs (184 atoms): 93 to 117 s each on 32 vCPUs (AMD EPYC, Intel Xeon).", "single point in VASP (r²SCAN), 4 runs (184 atoms): 127 to 178 s each on 32 vCPUs (AMD EPYC, Intel Xeon).", "single points in VASP (r²SCAN, HSE06), 3 runs (184 atoms): 356 to 481 s each on 32 vCPUs (AMD EPYC, Intel Xeon).", "r²SCAN single point in VASP, with Bader's charges by critic2 (184 atoms): 85 s on 32 vCPUs (AMD EPYC)."]}